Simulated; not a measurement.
{"formula": "ThIrAl", "space_group": "P-62m", "property": "surface energy and work function", "of": {"face": "(0 0 0 1)", "terminations": ["Ir2Al3, with Th3Ir at 2.08 Å beneath it as cut", "Th3Ir, with Ir2Al3 at 2.08 Å beneath it as cut"]}, "method": {"name": "r²SCAN on a slab", "program": "dft", "known_error": "In our r²SCAN tests, work functions were 0.2 eV too low on average and up to 0.7 (37 faces of 16 crystals), and five elements' mean surface energies within 21% of measurement; compounds' are untested."}, "notes": ["The surface stress is rough: in our test on one face of a metal, it went from 0.8 to 1.9 N/m with the mesh and the thickness.", "The cut breaks 20.1 Th–Al (3.28 to 3.34 Å), 13.4 Th–Ir (2.99 Å) and 6.7 Ir–Al (2.64 Å) bonds per nm², for the two new faces together.", "The slab's two sides differ, so its energy and stress are their means, and any pair of numbers is in the order of the terminations.", "The slab is bare and stoichiometric. A learned potential (PET-OMat) chose its cut and starting positions, from which r²SCAN relaxed it, with its middle held. A reconstruction may have been missed, and no other thickness was tried.", "The values leave out spin–orbit coupling."], "caution": "The crystal's structure or ground state is in some doubt; see the notes after the results.", "structure": {"cell": {"a": 7.183, "c": 4.159}, "sites": [["Th", "3f", 0.4206, 0, 0], ["Ir", "1a", 0, 0, 0], ["Ir", "2d", "1/3", "2/3", 0.5], ["Al", "3g", 0.7734, 0, 0.5]], "relaxed_in": "r²SCAN", "starting_structure": "a calculated one from the Materials Project", "slab": {"atoms": 27, "thickness_A": 12.5, "surface_cell": {"a": 7.18, "b": 7.18, "gamma": 120.0}}}, "values": {"mean_surface_energy_J_per_m2": 1.86, "work_function_eV": [4.44, 3.35], "mean_tensile_surface_stress_averaged_over_directions_N_per_m": 1.1, "outer_atoms_move_out_from_slab_middle_A": [{"Ir": -0.17, "Al": -0.07}, {"Th": -0.11, "Ir": -0.21}]}, "ground_state": {"method": "r²SCAN", "program": "dft", "energy_above_hull_meV_per_atom": 0, "magnetic_order": "none"}, "notes_on_the_results": {"notes": ["The remaining notes are on the crystal's structure and ground state.", "Learned potentials relaxed some other structures of this formula and put them higher, and DFT didn't calculate them, so one may still be lower."]}, "run_times": {"this_property": ["The learned potential PET-OMat, first guess at the structure, which DFT may not use (9 atoms): 7 s on 4 vCPUs (AMD EPYC).", "The learned potential PET-OMat, screening and relaxations of candidate slabs, 3 runs (at most 112 atoms): from 25 s (1 face) to 2.8 min (11 faces) on 16 vCPUs, summing to 3.7 min.", "r²SCAN relaxation in a fixed cell, 3 runs (27 atoms, cell with vacuum): from 59 s (36 k-points, 5 steps) to 83 s (27 k-points, 6 steps) on 16 vCPUs (Intel Xeon), summing to 3.7 min.", "r²SCAN single point, 3 runs (27 atoms, cell with vacuum): from 34 s (64 k-points) to 92 s (104 k-points) on 16 vCPUs (Intel Xeon), summing to 3.4 min.", "r²SCAN single point, 3 runs (9 atoms): from 41 s (1,024 k-points) to 2.2 min (1,235 k-points) on 4 vCPUs (Intel Xeon), summing to 5.0 min.", "Together these used 3.2 vCPU-hours.", "These runs were for 3 cuts of its faces together."]}}